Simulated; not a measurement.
{"formula": "ZnAs2", "space_group": "P2_1/c", "property": "the band gap in LAK, TASK, mTASK or HLE17, semilocal stand-ins for a hybrid", "method": {"name": "a meta-GGA made for gaps, starting from the crystal as relaxed in r²SCAN", "program": "VASP 6.6.1", "settings": {"functional": "TASK"}, "run_in": "TASK", "in_general": "Each meta-GGA is self-consistent on the ground state's structure and magnetic order, without spin–orbit coupling. Against measured gaps, our mean signed errors for s–p semiconductors and for insulators over 4.5 eV were: TASK +0.1 and −0.5 eV, mTASK +0.4 and +0.5, LAK −0.2 and −2.4, HLE17 −0.3 and −1.7, and r²SCAN −0.6 and −2.5. All were low for oxides with empty d shells, and TASK averaged −0.7 in oxides and fluorides. VASP gives the levels, and our own scripts find the band edges. Any check in GPAW calls Libxc through a wrapper of our own for LAK and HLE17, and makes some of its PAW files afresh."}, "structure": {"cell": {"a": 9.274, "b": 7.69, "c": 8.015, "beta": 102.48}, "sites": [["Zn", "4e", 0.0817, 0.2493, 0.3946], ["Zn", "4e", 0.3888, 0.6002, 0.2232], ["As", "4e", 0.067, 0.7442, 0.8924], ["As", "4e", 0.2377, 0.5127, 0.4329], ["As", "4e", 0.2434, 0.5082, 0.9364], ["As", "4e", 0.3852, 0.5759, 0.7194]], "relaxed_in": "r²SCAN", "starting_structure": "a measured one from the Crystallography Open Database"}, "values": {"band_gap_in_TASK_in_eV": 0.93, "excess_of_the_least_direct_gap_over_the_band_gap_in_TASK_in_eV": 0}, "notes_on_the_results": {"notes": ["Band gap in TASK, by VASP, on the structure that r²SCAN gave: 0.93 eV, direct, at Γ.", "Band gap in r²SCAN itself, by our DFT code in the ground state: 0.52 eV, direct, at Γ."]}, "run_times": {"this_calculation": ["VASP, TASK ground state and band-edge search (24 atoms, 36 k-points): 17 min on 16 vCPUs (AMD EPYC)."]}}